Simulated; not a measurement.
{"series": "the O vacancy + H₂ → 2 H on its cations, at the vacancy that O228 leaves in a stack of amorphous HfO₂ on amorphous Al₂O₃, and in stacks made from the same glass, by the share of Zr among Hf and Zr", "what_changes": "the share of Zr among Hf and Zr, and with it the glass's own bonds and built-in field, as it rearranged when its cations were replaced. So a change between members is partly an accident of this small cell, and needn't have the sign of the mean over a film", "about": "These values are gathered from the members' own records, and the series may have further members that aren't given here. A pair of members is compared in the methods that have both. The methods disagree on it if two put it in opposite orders, each by more than any stated margin, and it's otherwise too close to tell if one is within that margin. Signs are counted likewise. A percentage is null where the mean size is within the margin. Agreement between methods doesn't show that they're right.", "quantities": [{"quantity": "the barrier from the start, in eV", "methods_and_checks": ["Plane-wave PAW DFT, with waves that fade out about a cutoff of 510 eV and end at 561, the one k-point (¼, ¼, ¼) and 0.01 eV of Gaussian smearing. A learned potential proposed each route, and r²SCAN and HSE06 each relaxed its ends and its elastic band, unless a member's note says otherwise. The other hybrids are single points on HSE06's path, and the other functionals on r²SCAN's. Each member has its own lowest route, so the partner atoms can differ, as well as what the series changes. A route has a start and an end. Each is this route's own local minimum, with the reactants or the products side by side, and their lowest form can lie well under it. A site alone was relaxed once from the clean stack's structure, with no search for lower forms. Against 10 measured activation energies of H₂'s reaction with dangling bonds and of the H's loss, with zero-point terms, HSE06 was 0.35 eV off on average (16% of their size). That missed our marks, but beat predicting no change between like cases. The others' mean misses were: HISS 0.36 eV (17%), r²SCAN 0.39 eV (18%). At the Si and Ge of a channel, its barriers counted from H₂ in the gas were on average 0.33 eV too low (21%), and its energies to free an H atom 0.48 eV too high (18%). Some of the measured barriers count from H₂ dissolved in the oxide, which could move that first error by 0.1 eV (6%) either way. Those are all in Si, SiGe, SiC or SiO₂, and no other material's, passivant's or step's energy was checked."], "members": [{"member": "0%: a vacancy of O, with amorphous HfO₂", "HSE06": 0.91, "HISS": 1.01, "r²SCAN": 0.8, "r²SCAN+rVV10": 0.79, "RPBE": 0.82}, {"member": "100%: a vacancy of O, with amorphous ZrO₂", "HSE06": 1.21, "HISS": 1.29, "r²SCAN": 1.11, "r²SCAN+rVV10": 1.11, "RPBE": 1.23}], "agreement": {"margin": 0.05, "all methods": {"on_each_member's_sign": {"agree": 2, "disagree": 0}, "on_each_pair's_order": {"agree": 1, "disagree": 0}}, "HISS against HSE06": {"on_each_member's_sign": {"agree": 2, "disagree": 0}, "on_each_pair's_order": {"agree": 1, "disagree": 0}, "mean_difference": 0.09, "mean_absolute_difference_as_percent_of_the_mean_size": 8.5, "mean_absolute_difference_in_changes_between_members_as_percent_of_their_mean_size": 6.7}, "r²SCAN against HSE06": {"on_each_member's_sign": {"agree": 2, "disagree": 0}, "on_each_pair's_order": {"agree": 1, "disagree": 0}, "mean_difference": -0.105, "mean_absolute_difference_as_percent_of_the_mean_size": 9.9, "mean_absolute_difference_in_changes_between_members_as_percent_of_their_mean_size": 3.3}, "r²SCAN+rVV10 against HSE06": {"on_each_member's_sign": {"agree": 2, "disagree": 0}, "on_each_pair's_order": {"agree": 1, "disagree": 0}, "mean_difference": -0.11, "mean_absolute_difference_as_percent_of_the_mean_size": 10.4, "mean_absolute_difference_in_changes_between_members_as_percent_of_their_mean_size": 6.7}, "RPBE against HSE06": {"on_each_member's_sign": {"agree": 2, "disagree": 0}, "on_each_pair's_order": {"agree": 1, "disagree": 0}, "mean_difference": -0.035, "mean_absolute_difference_as_percent_of_the_mean_size": 5.2, "mean_absolute_difference_in_changes_between_members_as_percent_of_their_mean_size": 36.7}}}, {"quantity": "the reverse barrier, in eV", "methods_and_checks": ["Plane-wave PAW DFT, with waves that fade out about a cutoff of 510 eV and end at 561, the one k-point (¼, ¼, ¼) and 0.01 eV of Gaussian smearing. A learned potential proposed each route, and r²SCAN and HSE06 each relaxed its ends and its elastic band, unless a member's note says otherwise. The other hybrids are single points on HSE06's path, and the other functionals on r²SCAN's. Each member has its own lowest route, so the partner atoms can differ, as well as what the series changes. A route has a start and an end. Each is this route's own local minimum, with the reactants or the products side by side, and their lowest form can lie well under it. A site alone was relaxed once from the clean stack's structure, with no search for lower forms. Against 10 measured activation energies of H₂'s reaction with dangling bonds and of the H's loss, with zero-point terms, HSE06 was 0.35 eV off on average (16% of their size). That missed our marks, but beat predicting no change between like cases. The others' mean misses were: HISS 0.36 eV (17%), r²SCAN 0.39 eV (18%). At the Si and Ge of a channel, its barriers counted from H₂ in the gas were on average 0.33 eV too low (21%), and its energies to free an H atom 0.48 eV too high (18%). Some of the measured barriers count from H₂ dissolved in the oxide, which could move that first error by 0.1 eV (6%) either way. Those are all in Si, SiGe, SiC or SiO₂, and no other material's, passivant's or step's energy was checked."], "members": [{"member": "0%: a vacancy of O, with amorphous HfO₂", "HSE06": 2.04, "HISS": 2.26, "r²SCAN": 2.05, "r²SCAN+rVV10": 2.03, "RPBE": 1.86}, {"member": "100%: a vacancy of O, with amorphous ZrO₂", "HSE06": 2.4, "HISS": 2.63, "r²SCAN": 2.4, "r²SCAN+rVV10": 2.37, "RPBE": 2.25}], "agreement": {"margin": 0.05, "all methods": {"on_each_member's_sign": {"agree": 2, "disagree": 0}, "on_each_pair's_order": {"agree": 1, "disagree": 0}}, "HISS against HSE06": {"on_each_member's_sign": {"agree": 2, "disagree": 0}, "on_each_pair's_order": {"agree": 1, "disagree": 0}, "mean_difference": 0.225, "mean_absolute_difference_as_percent_of_the_mean_size": 10.1, "mean_absolute_difference_in_changes_between_members_as_percent_of_their_mean_size": 2.8}, "r²SCAN against HSE06": {"on_each_member's_sign": {"agree": 2, "disagree": 0}, "on_each_pair's_order": {"agree": 1, "disagree": 0}, "mean_difference": 0.005, "mean_absolute_difference_as_percent_of_the_mean_size": 0.2, "mean_absolute_difference_in_changes_between_members_as_percent_of_their_mean_size": 2.8}, "r²SCAN+rVV10 against HSE06": {"on_each_member's_sign": {"agree": 2, "disagree": 0}, "on_each_pair's_order": {"agree": 1, "disagree": 0}, "mean_difference": -0.02, "mean_absolute_difference_as_percent_of_the_mean_size": 0.9, "mean_absolute_difference_in_changes_between_members_as_percent_of_their_mean_size": 5.6}, "RPBE against HSE06": {"on_each_member's_sign": {"agree": 2, "disagree": 0}, "on_each_pair's_order": {"agree": 1, "disagree": 0}, "mean_difference": -0.165, "mean_absolute_difference_as_percent_of_the_mean_size": 7.4, "mean_absolute_difference_in_changes_between_members_as_percent_of_their_mean_size": 8.3}}}, {"quantity": "the reaction energy, in eV", "methods_and_checks": ["Plane-wave PAW DFT, with waves that fade out about a cutoff of 510 eV and end at 561, the one k-point (¼, ¼, ¼) and 0.01 eV of Gaussian smearing. A learned potential proposed each route, and r²SCAN and HSE06 each relaxed its ends and its elastic band, unless a member's note says otherwise. The other hybrids are single points on HSE06's path, and the other functionals on r²SCAN's. Each member has its own lowest route, so the partner atoms can differ, as well as what the series changes. A route has a start and an end. Each is this route's own local minimum, with the reactants or the products side by side, and their lowest form can lie well under it. A site alone was relaxed once from the clean stack's structure, with no search for lower forms. Against 10 measured activation energies of H₂'s reaction with dangling bonds and of the H's loss, with zero-point terms, HSE06 was 0.35 eV off on average (16% of their size). That missed our marks, but beat predicting no change between like cases. The others' mean misses were: HISS 0.36 eV (17%), r²SCAN 0.39 eV (18%). At the Si and Ge of a channel, its barriers counted from H₂ in the gas were on average 0.33 eV too low (21%), and its energies to free an H atom 0.48 eV too high (18%). Some of the measured barriers count from H₂ dissolved in the oxide, which could move that first error by 0.1 eV (6%) either way. Those are all in Si, SiGe, SiC or SiO₂, and no other material's, passivant's or step's energy was checked."], "members": [{"member": "0%: a vacancy of O, with amorphous HfO₂", "HSE06": -1.13, "HISS": -1.25, "r²SCAN": -1.26, "r²SCAN+rVV10": -1.24, "RPBE": -1.05}, {"member": "100%: a vacancy of O, with amorphous ZrO₂", "HSE06": -1.19, "HISS": -1.34, "r²SCAN": -1.29, "r²SCAN+rVV10": -1.26, "RPBE": -1.02}], "agreement": {"margin": 0.05, "all methods": {"on_each_member's_sign": {"agree": 2, "disagree": 0}, "on_each_pair's_order": {"agree": 0, "disagree": 0, "too_close_to_tell": 1}}, "HISS against HSE06": {"on_each_member's_sign": {"agree": 2, "disagree": 0}, "on_each_pair's_order": {"agree": 1, "disagree": 0}, "mean_difference": -0.135, "mean_absolute_difference_as_percent_of_the_mean_size": 11.6, "mean_absolute_difference_in_changes_between_members_as_percent_of_their_mean_size": 50.0}, "r²SCAN against HSE06": {"on_each_member's_sign": {"agree": 2, "disagree": 0}, "on_each_pair's_order": {"agree": 0, "disagree": 0, "too_close_to_tell": 1}, "mean_difference": -0.115, "mean_absolute_difference_as_percent_of_the_mean_size": 9.9, "mean_absolute_difference_in_changes_between_members_as_percent_of_their_mean_size": 50.0}, "r²SCAN+rVV10 against HSE06": {"on_each_member's_sign": {"agree": 2, "disagree": 0}, "on_each_pair's_order": {"agree": 0, "disagree": 0, "too_close_to_tell": 1}, "mean_difference": -0.09, "mean_absolute_difference_as_percent_of_the_mean_size": 7.8, "mean_absolute_difference_in_changes_between_members_as_percent_of_their_mean_size": 66.7}, "RPBE against HSE06": {"on_each_member's_sign": {"agree": 2, "disagree": 0}, "on_each_pair's_order": {"agree": 0, "disagree": 0, "too_close_to_tell": 1}, "mean_difference": 0.125, "mean_absolute_difference_as_percent_of_the_mean_size": 10.8, "mean_absolute_difference_in_changes_between_members_as_percent_of_their_mean_size": 150.0}}}]}